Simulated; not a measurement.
{"formula": "Ca2HfO4", "space_group": "Pbam", "property": "doping limits", "method": {"name": "r²SCAN supercells of the charged native defects, at one k-point, corrected for their size, and set against HSE06's band edges", "program": "VASP 6.6.1, with our DFT code for the band edges and the permittivity, and pydefect 0.10.1 for the correction", "known_error": "Where two crystals' limits differed by 0.75 eV or more, the one with the lower value had reached the higher measured carrier density in 26 of 26 p-type pairs, mostly against three oxides, and 36 of 47 n-type ones, and in wide gaps the limits can be too hopeful by 0.7 eV or more."}, "notes": ["The limits are from vacancies of Ca, Hf and O; interstitial Ca, Hf and O; the antisites O on Ca, O on Hf, Ca on O, Hf on O, Hf on Ca and Ca on Hf. Net charges are in brackets, with any spin. With its electrons paired, each is taken at its usual charges, or, if it has none, at growing charges of both signs, up to one that is too great for it, and beyond 4 only as far as its ions' full charges lead. Unpaired electrons are tried where one of those states has a level for them. A listed state needn't be the defect's stable one anywhere in the gap, and at a high charge may include carriers that the host traps beside it. The supercell has 84 atoms, and its images lie 11.3 Å apart. There, at one mean-value k-point, away from Γ, VASP relaxed 88 defect structures with PBEsol, and then, with r²SCAN, each defect's best at each charge that it held. A relaxation stops, often at its first step in the second functional, once it is predicted to gain under 4 meV more in the first or 8 meV in the second, and that gain is counted. One that runs out of steps may have up to 50 meV left. The size correction (after Kumagai and Oba) uses a static permittivity of 12 to 23 by axis.", "A limit is the Fermi level at which the first of these native defects costs nothing, and says nothing of whether a dopant dissolves or is shallow.", "The remaining notes are on the crystal's structure and ground state.", "The gap in r²SCAN is typically 20 to 30% too narrow, by our tests."], "caution": "The crystal's structure or ground state is in some doubt; see the notes after the results.", "values": {"host_band_gap_eV": 5.47, "p_type_limit_above_valence_band_eV": 1.48, "n_type_limit_below_conduction_band_eV": 0.23, "growth_for_these_limits": "the best for each doping"}, "structure": {"cell": {"a": 5.709, "b": 9.847, "c": 3.263}, "sites": [["Ca", "4g", 0.0668, 0.3195, 0], ["Hf", "2b", 0, 0, 0.5], ["O", "4g", 0.2278, 0.0444, 0], ["O", "4h", 0.1378, 0.8065, 0.5]], "relaxed_in": "r²SCAN", "starting_structure": "a calculated one from the Materials Project"}, "ground_state": {"method": "r²SCAN", "program": "our DFT code", "energy_above_hull_meV_per_atom": 3, "magnetic_order": "none"}, "notes_on_the_results": {"notes": ["Aligned by the mean electrostatic potential, HSE06's valence-band top lies 0.73 eV below r²SCAN's, and its conduction-band bottom 0.34 eV above r²SCAN's, whose gap is 4.40 eV with the supercell's settings. These values leave out spin–orbit coupling, which hardly changes the ground state's gap. HSE06 can make a gap this wide too narrow, and both limits too hopeful. In our tests the limits were up to 0.7 eV too hopeful in main-group oxides and nitrides, and the gaps fell shortest in salts, while those of titanates and a tantalate were about right. The chemical potentials are bounded by the crystal's competing phases, calculated in our DFT code with r²SCAN at 0 K, and by O₂ at 1000 K and 1 bar, with free energies from CODATA and the NIST-JANAF tables. Any lower form of its own formula is ignored. These energies put the crystal 3 meV per atom above its competing phases of other formulas, which is within the functional's error, so it is taken as level with them, which narrows the chemical potentials' range or fixes them.", "p-type limit: 1.48 eV, counted from the valence-band top into the gap. With the Fermi level there, Hf on Ca (2+) costs nothing. This is with chemical potentials, counted from the elements at 0 K, of −5.34 eV for Ca, −9.63 eV for Hf and −1.10 eV for O, in equilibrium with O₂ gas at 1000 K and 1 bar, solid CaO from the Materials Project and solid CaHfO₃ from the Materials Project.", "In that growth, with the Fermi level at the valence-band top, the formation energies, in the order in which the donors would pin it, are −2.96 eV for Hf on Ca (2+), −1.22 eV for the O vacancy (2+), −1.25 eV for Hf on O (6+), 0.23 eV for interstitial Hf (4+), 0.83 eV for Hf on O (5+, spin 1/2), 0.38 eV for interstitial Ca (2+), 1.56 eV for Ca on O (4+), 2.66 eV for Ca on O (3+, spin 1/2), 3.92 eV for Hf on O (4+), 3.64 eV for interstitial Hf (3+, spin 1/2), 1.88 eV for the O vacancy (+, spin 1/2), 7.90 eV for Hf on O (3+, spin 1/2), 6.13 eV for Ca on O (2+), 5.62 eV for interstitial Ca (+, spin 1/2), 12.10 eV for Hf on O (2+, spin 1) and 16.65 eV for Hf on O (+, spin 1/2). Hf on Ca (2+) has 7 O at 2.12 to 2.89 Å, where Ca had 7 O at 2.35 to 2.86 Å.", "n-type limit: 0.23 eV, counted from the conduction-band bottom into the gap. With the Fermi level there, Ca on Hf (2−) costs nothing. By HSE06's edges that is too near the edge to tell whether n-type doping is hindered. This is with chemical potentials, counted from the elements at 0 K, of −0.52 eV for Ca, 0.00 eV for Hf and −5.92 eV for O, in equilibrium with elemental Hf, solid CaO from the Materials Project and solid CaHfO₃ from the Materials Project.", "In that growth, with the Fermi level at the conduction-band bottom, the formation energies, in the order in which the acceptors would pin it, are −0.45 eV for Ca on Hf (2−), −0.04 eV for the Ca vacancy (2−), 0.42 eV for interstitial O (2−), 0.89 eV for O on Ca (4−), 2.20 eV for the Hf vacancy (4−), 4.59 eV for O on Hf (6−), 3.87 eV for O on Ca (3−, spin 1/2), 6.82 eV for O on Hf (5−, spin 1/2), 8.02 eV for Hf on O (4−, spin 1), 8.37 eV for O on Hf (4−), 8.63 eV for Ca on O (4−), 7.43 eV for Hf on O (3−, spin 1/2), 6.78 eV for Hf on O (2−, spin 1), 6.92 eV for O on Ca (2−), 7.01 eV for Ca on O (2−, spin 1), 3.56 eV for Ca on Hf (−, spin 1/2), 3.59 eV for interstitial O (−, spin 1/2), 6.65 eV for Ca on O (−, spin 1/2), 6.82 eV for Hf on O (−, spin 3/2), 14.63 eV for O on Hf (2−), 10.85 eV for O on Ca (−, spin 1/2) and 18.11 eV for O on Hf (−, spin 1/2). Where a defect costs more at a greater charge, by these energies it never takes that charge with the Fermi level in the gap. For the Hf vacancy (3−), a lower form of O on Hf (6−) and O on Hf (3−) there is only a rough estimate from PBEsol, by which each would pin the Fermi level later. Ca on Hf (2−) has 6 O at 2.24 to 2.36 Å, where Hf had 6 O at 2.06 to 2.13 Å.", "O on Ca (2+), O on Ca (+), O on Hf (2+) and O on Hf (+) are left out, since each doesn't hold that charge here, and takes electrons from the valence band or from distant atoms. Ca on O (3−) is left out, since it doesn't hold that charge here, and gives electrons to the conduction band or to distant atoms. Whether a defect holds a charge was tested only in PBEsol or r²SCAN, so a state that is left out might be held with the Fermi level between r²SCAN's band edge and HSE06's. The n-type limit lies beyond r²SCAN's own band edge, so such a state could pin the Fermi level sooner. A hole or an electron in a wide orbital that is made of a band's own states is taken to move with that band's edge from r²SCAN to HSE06. The formation energies above include that change, which is 0.34 eV for interstitial Ca (+, spin 1/2), 0.34 eV for Ca on O (2−, spin 1), 1.36 eV for Ca on O (4−), 0.68 eV for Hf on O (4−, spin 1) and 0.34 eV for Hf on O (3−, spin 1/2).", "The remaining notes are on the crystal's structure and ground state.", "Learned potentials relaxed some other structures of this formula and put them higher, and DFT didn't calculate them, so one may still be lower."]}, "run_times": {"this_property": ["Our DFT code, r²SCAN single point (14 atoms, 60 k-points): 6 s on 4 vCPUs (AMD EPYC).", "Our DFT code, HSE06 single point with band energies (14 atoms, 30 k-points, bands at 2 k-points): 39 s on 16 vCPUs (AMD EPYC).", "Our DFT code, r²SCAN single point with band energies (14 atoms, 135 k-points, bands at 4 k-points): 11 s on 4 vCPUs (AMD EPYC).", "Our DFT code, r²SCAN DFPT Γ-point phonons, permittivity and Born charges with their ground state (14 atoms, 60 k-points, further k-points of its own for the field's response): 1.9 min on 4 vCPUs (Intel Xeon 6975P-C).", "pydefect, finite-size charge corrections, 132 runs: 2 to 5 s each on 4 vCPUs, summing to 4.7 min.", "Its runs, timed or not, include those on the perfect crystal, and any on an element, but not those behind its hull of competing phases."]}}